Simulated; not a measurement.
{"formula": "MoO2", "space_group": "P2_1/c", "property": "relaxed structure and ground state", "method": {"name": "revPBE+D3", "program": "dft", "in_general": "The crystal is relaxed with density functional theory in a plane-wave PAW code, using revPBE+D3, with spin. That is revPBE, a GGA functional, with the D3(BJ) correction for dispersion forces. DFT starts from a learned potential's guess (PET-MAD or PET-OMat) where that lies near the starting structure, and from the starting structure too where the guess goes far. A few collinear magnetic orders are tried wherever a moment survives, and the relaxation keeps the starting symmetry unless such an order lowers it. All this is at 0 K, for perfectly ordered crystals, without zero-point energy, spin–orbit coupling or a Hubbard U."}, "structure": {"cell": {"a": 5.539, "b": 4.881, "c": 5.634, "beta": 120.1}, "sites": [["Mo", "4e", 0.2309, 0.0075, 0.2145], ["O", "4e", 0.1133, 0.716, 0.3769], ["O", "4e", 0.3898, 0.1957, 0.594]], "relaxed_in": "revPBE+D3", "starting_structure": "a calculated one from the Materials Project", "before_relaxation": {"space_group": "P2_1/c", "cell": {"a": 5.541, "b": 4.869, "c": 5.641, "beta": 120.18}, "sites": [["Mo", "4e", 0.2299, 0.0078, 0.2132], ["O", "4e", 0.1118, 0.719, 0.3777], ["O", "4e", 0.3906, 0.1979, 0.5917]]}}, "values": {"volume_Å3_per_atom": 10.98, "density_g_per_cm3": 6.45, "formation_energy_eV_per_atom": -1.781, "band_gap_eV": 0.0, "magnetic_order": "none"}, "notes_on_the_results": {"notes": ["Relaxed MoO₂: space group P2_1/c, 12 atoms in the primitive cell, 10.98 Å³ per atom, 6.45 g/cm³", "Neighbours: Mo has 6 O at 1.97 to 2.07 Å and 1 Mo at 2.49 Å [MoO₆ octahedron, angles 83 to 103°]. O1 has 3 Mo (1 at 1.97, 1 at 1.99 and 1 at 2.00 Å). O2 has 3 Mo (1 at 1.98 and 2 at 2.07 Å).", "Formation energy: −1.781 eV per atom, from bcc Mo (space group Im-3m) and O₂ molecules.", "Magnetism: no moments. No lower state came from starting with parallel or opposed spins.", "Band gap (revPBE+D3): none, so it is a metal. Its electrons could fill whole bands, but these overlap the next by at least 1.02 eV. The density of states at the Fermi level, averaged over about 0.1 eV, is 0.18 per eV per atom."]}, "run_times": {"this_calculation": ["revPBE+D3 single point, 10 runs: from 5 s (12 atoms, 126 k-points, light settings) to 17 s (12 atoms, 64 k-points, spin-polarised) on 4 vCPUs, summing to 1.7 min.", "revPBE+D3 single point, 2 runs: 5 s (24 atoms, 72 k-points, spin-polarised, light settings) and 5 s (12 atoms, 672 k-points) on 16 vCPUs (AMD EPYC).", "revPBE+D3 relaxation (12 atoms, 288 k-points, 7 steps): 7 s on 16 vCPUs (AMD EPYC).", "revPBE+D3 single point with band energies (12 atoms, 320 k-points, bands at 442 k-points): 14 s on 16 vCPUs (Intel Xeon).", "s-dftd3, D3 dispersion energies at several volumes (12 atoms): 1 s on 4 vCPUs (AMD EPYC).", "Together these used 15 vCPU-minutes."]}}